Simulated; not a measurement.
{"step": "CH3C(CH)NC(CH2)NC(CH2)CH2* → CH3C(C)NC(CH2)NC(CH2)CH2* + H*", "face": "η₂-CuAl(001)", "about": "Part of a network of reactions for the thermal atomic layer deposition of CuAl on itself. The slab was cut from the crystal at rev-vdW-DF2's lattice (a = 12.064, b = 4.085, c = 6.914 Å), and is 11.3 Å thick, with its lowest 70% of atoms held and Al and Cu outermost. That cell is monoclinic, with β = 124.9°. In rev-vdW-DF2 it had the lowest surface energy of 43 endings of 6 low-index faces that aren't polar, each in its smallest cell, at chemical potentials midway between those of the film's equilibria with its two neighbouring solids. In rev-vdW-DF2's tests of this slab with Cl, CO and an adatom, a finer k-mesh than the energies' moved an energy of adsorption by up to 0.02 eV (1.6%), a wider cell (where the site was the same) by 0.01 eV (1.1%), and more held layers by 0.05 eV (3.6%), where the percentages are of those energies' mean size. The film is taken to be this form of the crystal, though it may grow in another, or be amorphous.", "method": "Plane-wave PAW DFT in our DFT code. rev-vdW-DF2 made the structures and vibrations, from starts that learned potentials proposed, and r²SCAN+rVV10, optB88-vdW and RPBE are single points on those structures. optB88-vdW is close kin to rev-vdW-DF2, so their agreement shows little, and RPBE has no dispersion, so it binds large fragments too weakly. A star marks what is adsorbed. Each fragment is alone in its cell on a clean face, where a film that grows is crowded and rough. Energies are electronic, with no zero-point energy unless they say so. The slab is Al72Cu66, with its lowest 96 atoms held, in a cell of 1.48 nm² by 27.5 Å, with a dipole correction. Its k-mesh is 2×2 shifted for structures and 3×3 shifted for energies, which are extrapolated from a Gaussian smearing of 0.2 eV. Each energy had a search for lower electronic states. rev-vdW-DF2's also tested for a magnet, and the other methods have spin only where it found one. Wavenumbers are with the slab held still, so by the reduced mass the stretch of a bond to one of its atoms is too low, by up to about half where that atom is much the lighter. Reactants and products are each at their lowest found, and apart, from runs that aren't among those timed here. Atoms count as bonded within 1.22 times the sum of their covalent radii plus 0.1 Å, and hollows of different stacking aren't told apart.", "search": "The learned potential PET-MAD began 18 scans and 40 guesses with the bonds half made, and refined the lowest, which it also tried at 24 other places. Another learned potential climbed from 32 copies of the lowest tops. DFT tried 3 of the lowest paths, and a lower one may exist. Moves between sites and conformers are taken to be faster than the step. One calculator jumped between all these structures, which is the likely cause of any warning on its trajectory's energy.", "known_errors": ["Against 15 barriers of small molecules on Ru, Rh, Ir and NiAl, derived from measurements (three are those of functionals that match molecular beams, one of them RPBE), the mean absolute error was 0.41 eV (46% of the mean size) in rev-vdW-DF2, 0.50 (55%) in r²SCAN+rVV10, 0.35 (39%) in optB88-vdW and 0.16 (18%) in RPBE. On average rev-vdW-DF2 put the 7 from the gas 0.56 eV (77%) too low, the 5 splittings on the surface 0.29 eV (31%) too low and the 3 recombinations 0.28 eV (22%) too high. In rev-vdW-DF2, 29 differences between them of over 0.2 eV (0.87 on average) were 58% off, and 86% had the right sign. So rev-vdW-DF2 missed our pass mark (0.2 eV and 25%, with differences under 50% off and 85% right in sign). RPBE met it. Trends between faces are barely tested. No measured case had a halogen, a precursor or a large ligand, or was on Mo or a silicide.", "A random 162 steps were searched again on PET-MAD alone, about three times as hard and from another seed. In rev-vdW-DF2 its top was over 0.1 eV lower (about 14% of a typical barrier) in 24, and that much higher in 11. Only 10 of the lower ones were converged saddles that lead to the products, and those were at most 0.5 eV lower.", "As a test of the program alone, VASP made r²SCAN+rVV10 single points on the same structures for 1099 steps of smaller fragments without spin. Its barriers differed from our DFT code's by a mean 0.004 eV (0.6% of their mean size), and by at most 0.03."], "outcome": "The top is a saddle that was converged on DFT's forces, with a negative curvature along its mode. DFT relaxations from its two sides gave the structures before and after it. Those could stop at 0.05 eV/Å, so either may be a shelf and no true minimum.", "top_above_the_reactants_eV": {"rev-vdW-DF2": 1.39, "r²SCAN+rVV10": 1.45, "optB88-vdW": 1.46, "RPBE": 1.76, "range": "0.37 eV, 24% of their mean size (0.07 eV without RPBE)"}, "reaction_energy_eV": {"rev-vdW-DF2": 0.56, "r²SCAN+rVV10": 0.55, "optB88-vdW": 0.51, "RPBE": 0.69, "range": "0.18 eV, 31% of their mean size (0.05 eV without RPBE)", "signs": "agree"}, "rates": {"about": "By transition-state theory, at kT/h over the highest in free energy of the top and the two sides, with no tunnelling, diffusion or count of equivalent paths. Where two fragments meet, a constant is per site, and is to be multiplied by both coverages. The adsorbate's atoms vibrate harmonically on a rigid slab, with imaginary modes and those under 50 cm⁻¹ raised to that, which understates the entropy of what is loosely bound.", "°C": [200, 300, 400], "forward": {"rev-vdW-DF2_zero_point_change_to_the_top_eV": -0.18, "rev-vdW-DF2_prefactor_over_the_top_at_300_°C_per_s": "3.5e+12", "log10_rate_constant_per_s": {"rev-vdW-DF2": [-0.4, 1.9, 3.6], "r²SCAN+rVV10": [-1.1, 1.4, 3.1], "optB88-vdW": [-1.2, 1.3, 3.0], "RPBE": [-4.3, -1.3, 0.8], "range": [3.9, 3.2, 2.8], "range_without_RPBE": [0.8, 0.6, 0.6]}}, "backward": {"rev-vdW-DF2_zero_point_change_to_the_top_eV": -0.03, "rev-vdW-DF2_prefactor_over_the_top_at_300_°C_per_s": "2.0e+12", "log10_rate_constant_per_s": {"rev-vdW-DF2": [3.7, 5.2, 6.3], "r²SCAN+rVV10": [2.9, 4.5, 5.7], "optB88-vdW": [2.4, 4.2, 5.4], "RPBE": [1.2, 3.1, 4.5], "range": [2.5, 2.1, 1.8], "range_without_RPBE": [1.3, 1.0, 0.9]}}}, "in_rev-vdW-DF2": {"apart": {"CH3C(CH)NC(CH2)NC(CH2)CH2*": "C to 1 Al and 1 Cu; N to 1 Al (×2); C to 1 Al; C to 1 Cu", "CH3C(C)NC(CH2)NC(CH2)CH2*": "C to 2 Al and 2 Cu; C to 1 Al (×3); N to 1 Al (×2); C to 1 Cu", "H*": "H to 1 Al"}, "along_the_path": {"before": {"eV_against_the_top_on_the_structures_mesh": -1.05, "parting_C1–H2_Å": 1.11, "bonded": "C to 1 Al and 1 Cu; C to 1 Al (×2); N to 1 Al (×2); C to 1 Cu (×2)"}, "top": {"eV_against_the_top_on_the_structures_mesh": 0.0, "parting_C1–H2_Å": 1.89, "bonded": "C to 2 Al and 2 Cu; H to 1 Cu; C to 1 Al (×2); N to 1 Al (×2); C to 1 Cu (×2)"}, "after": {"eV_against_the_top_on_the_structures_mesh": -0.3, "parting_C1–H2_Å": 3.13, "bonded": "C to 2 Al and 2 Cu; H to 1 Al and 1 Cu; C to 1 Al (×2); N to 1 Al (×2); C to 1 Cu (×2)"}}, "at_the_top": {"bonds_to_the_slab_Å": {"C1–Al(s)": [1.93, 2.52], "C1–Cu(s)": [2.1, 2.12], "H2–Cu(s)": [1.56], "C3–Al(s)": [2.15], "N8–Al(s)": [1.93], "C10–Cu(s)": [2.25], "N13–Al(s)": [1.96], "C15–Al(s)": [2.05], "C18–Cu(s)": [2.3]}, "own_bonds_Å": {"C1–C3": 1.45, "C3–C4": 1.52, "C3–N8": 1.46, "N8–C9": 1.34, "C9–C10": 1.42, "C9–N13": 1.41, "N13–C14": 1.37, "C14–C15": 1.45, "C14–C18": 1.43}, "bader_charge_e": -3.61, "bader_charges_e": {"C1": -1.09, "C3": -0.1, "C4": 0.03, "N8": -1.36, "C9": 0.82, "C10": -0.18, "N13": -1.38, "C14": 0.42, "C15": -0.56, "C18": -0.21}, "work_function_eV": {"clean": 4.1, "with_it": 4.07}, "d_band_centre_of_the_bonded_atoms_when_clean_eV": -3.5, "largest_move_of_a_slab_atom_Å": 0.43, "wavenumbers_cm-1": "634i 139 146 153 171 201 220 238 246 275 298 311 323 354 388 413 448 471 529 568 606 642 653 667 675 721 738 826 839 848 893 924 961 989 994 1007 1035 1077 1128 1226 1272 1288 1342 1348 1393 1413 1425 1434 1438 1455 1631 2897 2983 2987 3018 3026 3052 3059 3108 3135", "structure_Å": "C1 0.00 0.00 0.74; H2 1.39 0.96 1.58; C3 -1.09 0.33 1.65; C4 -1.01 -0.30 3.03; H5 -0.09 0.06 3.53; H6 -1.87 -0.05 3.66; H7 -0.95 -1.40 2.95; N8 -1.34 1.76 1.64; C9 -2.53 2.26 2.01; C10 -3.70 1.50 2.28; H11 -4.51 2.05 2.77; H12 -3.59 0.47 2.61; N13 -2.75 3.64 1.83; C14 -1.83 4.61 2.13; C15 -2.32 5.98 2.04; H16 -1.75 6.68 2.66; H17 -3.40 6.08 2.19; C18 -0.42 4.43 2.28; H19 0.09 5.27 2.77; H20 -0.04 3.46 2.58; Cu(s) -0.33 0.39 -1.30; Al(s) -2.41 -0.36 0.10; Cu(s) 1.67 1.12 0.05; Al(s) 0.99 -1.56 0.18; Al(s) -0.44 2.55 0.13; Cu(s) -4.48 1.16 0.19; Al(s) -3.79 3.64 0.16; Al(s) -1.75 6.44 0.13; Cu(s) 0.36 4.89 0.17"}}, "notes": ["Whatever has over nine atoms other than H is in a wider cell than the rest. Each energy is taken against its own cell's clean slab."], "run_times": ["a search for a fragment's poses with the learned potential PET-MAD (158 atoms): 1,342 s on 16 vCPUs (AMD EPYC).", "a search for a step's saddles with the learned potential PET-MAD (158 atoms): 2,801 s on 16 vCPUs (Intel Xeon).", "rev-vdW-DF2 search for a saddle and its ends in our DFT code, with the learned potential PET-MAD choosing the steps (158 atoms): 2,025 s on 16 vCPUs (AMD EPYC).", "rev-vdW-DF2 relaxation of a slab in our DFT code (138 atoms): 83 s on 16 vCPUs (AMD EPYC).", "rev-vdW-DF2 single point on a slab in our DFT code, with a search for lower electronic states, 3 runs (138 to 158 atoms): 97 to 2,137 s each on 16 vCPUs (AMD EPYC, Intel Xeon).", "r²SCAN+rVV10 single point on a slab in our DFT code, with a search for lower electronic states, 2 runs (138 to 158 atoms): 354 to 512 s each on 16 vCPUs (AMD EPYC, Intel Xeon).", "optB88-vdW single point on a slab in our DFT code, with a search for lower electronic states, 2 runs (138 to 158 atoms): 140 to 165 s each on 16 vCPUs (AMD EPYC, Intel Xeon).", "RPBE single point on a slab in our DFT code, with a search for lower electronic states, 2 runs (138 to 158 atoms): 74 to 277 s each on 16 vCPUs (AMD EPYC, Intel Xeon).", "searches for saddles and their ends with a learned potential, and not DFT (158 atoms): 11 s on one shared H100.", "rev-vdW-DF2 force constants of an adsorbate by finite differences in our DFT code, 4 runs (158 atoms): 971 to 2,440 s each on 16 vCPUs (AMD EPYC, Intel Xeon)."]}